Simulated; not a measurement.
{"formula": "Sr2Ir4Ga3Sn", "space_group": "P-4m2", "property": "Mössbauer parameters", "of": {"nucleus": "119Sn"}, "method": {"name": "r²SCAN", "program": "dft", "known_error": "In our tests its isomer shifts missed 27 measured ones by 0.12 mm/s on average, and its splittings were typically a quarter off, and too large for tin(II)."}, "notes": ["The parameters are for atoms at rest. Velocities are for the γ ray of 23.87 keV. The splitting has the sign of eQVzz, for the excited level's tabulated quadrupole moment Q of −132 mb (Stone, IAEA, INDC(NDS)-0833, 2021).", "The isomer shift is against CaSnO₃ or SnO₂, from the density at the nucleus by a straight line that is fitted to the measured shifts of 27 sites. How well it ranks similar crystals hasn't been tested.", "Spin–orbit coupling is left out, which can move the gradients at and beside Ir and Sn. In our tests it moved some heavy elements' by next to nothing, and Bi's in Bi₂Se₃ by over half."], "values": {"sites": {"Sn": {"isomer_shift_mm_per_s": 1.64, "quadrupole_splitting_mm_per_s": 0.44, "Vzz_1e21_V_per_m2": -5.31, "asymmetry": 0, "Vzz_axis": "along c"}}}, "structure": {"cell": {"a": 4.36, "c": 10.42}, "sites": [["Sr", "2g", 0, 0.5, 0.234], ["Ir", "1a", 0, 0, 0], ["Ir", "1b", 0.5, 0.5, 0], ["Ir", "2g", 0, 0.5, 0.636], ["Ga", "1c", 0.5, 0.5, 0.5], ["Ga", "2g", 0, 0.5, 0.881], ["Sn", "1d", 0, 0, 0.5]], "relaxed_in": "r²SCAN", "starting_structure": "a calculated one from the Alexandria database"}, "ground_state": {"method": "r²SCAN", "program": "dft", "energy_above_hull_meV_per_atom": 53, "magnetic_order": "none"}, "notes_on_the_results": {"notes": ["By Löwdin's projections, Sn's valence shell holds 1.25 s and 2.50 p electrons, of which the p orbital along the axis of Vzz holds 0.91 electrons, and the two across it 0.80 each on average. These counts move charge from anions to cations, so they compare only between sites with like neighbours, and to about 0.03 electron. In our tests an imbalance of under 0.2 electron followed the gradient poorly. In a few test crystals an s electron was worth about +3.6 mm/s of shift, and a p electron −0.4."]}, "run_times": {"this_property": ["r²SCAN single point with electric field gradients, 2 runs (10 atoms): 16 s (968 k-points) and 28 s (1,960 k-points) on 16 vCPUs (AMD EPYC).", "r²SCAN single point (10 atoms, 432 k-points): 46 s on 4 vCPUs (AMD EPYC).", "Together these used 15 vCPU-minutes."]}}